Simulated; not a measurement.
{"formula": "Cr2S3", "space_group": "P2_1/m", "property": "lattice thermal conductivity", "of": {"temperature_K": 300}, "method": {"name": "the phonons' Boltzmann equation with three-phonon, four-phonon and isotope scattering but none by spins, and wave-like tunnelling between branches, on forces from r²SCAN", "program": "The DFT code, phono3py 4.13 and FourPhonon 1.3, with our own scripts for the force constants", "known_error": "In our test of r²SCAN near 300 K on 44 crystals that are bonded in three dimensions, it lay typically 13% above single crystals' measured values and 50% above polycrystals', and one in ten was off by a factor of 2. None of those was a metal or a magnet, or held hydrogen."}, "notes": ["The conductivity is a mean over directions, for the perfect lattice as it is at 0 K, whether or not that survives to this temperature.", "The force constants were fitted to the forces in 70 randomly displaced supercells, with Born charges found by perturbation theory with PBEsol+U, on the crystal as relaxed in that, with a U of 2.8 eV on Cr.", "The forces are those of the antiferromagnetic state that was calculated, at 0 K. Heat that the spins carry is left out, and so is their scattering of phonons. That scattering would lower the lattice's part, above all where the spins are disordered. In our test at 300 K, MnF₂, MnO and MnTe, and NiO and Fe₂O₃ with a U, came out at 0.7 to 1.4 times their measured conductivities, but Cr₂O₃ at 3.4 times.", "The strongest bonds set the cubic forces' share, which says little of a loosely held atom.", "The carriers' medians are weighted by the heat that each mode carries, and that of the free path needn't be the product of the other two. These medians follow whichever modes still carry the heat, so more scattering can raise them.", "The carriers' speed along a direction is only its part that way, and the figures that name no direction are of the mean.", "Branches are counted from the lowest at each wavevector.", "The phonons' mesh has 945 wavevectors, and a listed mode's share of the heat is that of all its equivalent wavevectors together. The modes nearest Γ also stand for the longer waves that the mesh misses, so their shares, and those of the lowest frequencies, depend on the mesh.", "Tunnelling between branches is in the conductivity, and is left out of the shares of the heat and of the medians.", "The grains' walls are taken to scatter every phonon. The values by axis within one grain include tunnelling.", "An element's sites are numbered in the order in which the structure lists them.", "The heat capacity and the diffusivity too are the vibrations' alone.", "Wavevectors q are in the reciprocal axes of the conventional cell.", "The remaining notes are on the crystal's structure and ground state.", "r²SCAN can choose the wrong magnetic order, or give one to a crystal that really has none."], "caution": "The crystal's structure or ground state is in some doubt; see the notes after the results.", "values": {"conductivity_W_per_m_K": 13, "conductivity_by_axis_W_per_m_K": {"a": 8.6, "b": 20, "c": 8.4}, "principal_conductivities_W_per_m_K": [7.2, 10, 20], "isotopically_pure_conductivity_W_per_m_K": 13, "conductivity_in_100_nm_grains_W_per_m_K": 7.4, "conductivity_by_axis_within_one_100_nm_grain_W_per_m_K": {"a": 4.2, "b": 13, "c": 4.5}, "frequency_below_which_heat_is_carried_in_100_nm_grains_cm-1": {"50%": 98, "90%": 187}, "percent_of_heat_by_the_lowest_three_branches_in_100_nm_grains": 66, "lattice_thermal_diffusivity_mm2_per_s": 6.1, "isochoric_heat_capacity_MJ_per_m3_K": 2.07, "heat_carriers": {"median_free_path_nm": 65, "median_speed_km_per_s": 3.1, "median_lifetime_ps": 18, "percent_of_heat_capacity_that_carries_half_the_heat": 1.6}, "heat_carriers_along_the_best_direction": {"median_speed_km_per_s": 2.5, "median_lifetime_ps": 14, "percent_of_heat_capacity_that_carries_half_the_heat": 1.9}, "heat_carriers_along_the_worst_direction": {"median_speed_km_per_s": 2.1, "median_lifetime_ps": 29, "percent_of_heat_capacity_that_carries_half_the_heat": 0.44}, "frequency_below_which_heat_is_carried_cm-1": {"50%": 77, "90%": 157}, "percent_of_heat_by_frequency_cm-1": {"0 to 40": 19, "40 to 60": 18, "60 to 80": 16, "80 to 100": 14, "100 to 120": 10, "120 to 140": 9, "140 to 160": 4, "160 to 180": 2, "180 to 200": 2, "over 200": 4}, "percent_of_heat_by_branch": {"1": 26, "2": 25, "3": 27, "4": 5, "5": 4, "6": 2, "7 to 30": 10}, "modes_that_carry_the_most_heat": [{"branch": 3, "at": "q = (0, 1/15, 0)", "equivalent_wavevectors": 2, "frequency_cm-1": 42, "speed_km_per_s": 6.5, "lifetime_ps": 68, "percent_of_heat": 2.3}, {"branch": 3, "at": "q = (1/9, 0, 0)", "equivalent_wavevectors": 2, "frequency_cm-1": 35, "speed_km_per_s": 5.4, "lifetime_ps": 92, "percent_of_heat": 2.1}, {"branch": 3, "at": "q = (0, 0, 1/7)", "equivalent_wavevectors": 2, "frequency_cm-1": 32, "speed_km_per_s": 5.8, "lifetime_ps": 83, "percent_of_heat": 1.8}, {"branch": 3, "at": "q = (1/9, 1/15, 0)", "equivalent_wavevectors": 4, "frequency_cm-1": 54, "speed_km_per_s": 6.1, "lifetime_ps": 34, "percent_of_heat": 1.6}, {"branch": 2, "at": "q = (0, 1/15, 1/7)", "equivalent_wavevectors": 4, "frequency_cm-1": 31, "speed_km_per_s": 3.7, "lifetime_ps": 78, "percent_of_heat": 1.4}, {"branch": 1, "at": "q = (1/9, 0, −1/7)", "equivalent_wavevectors": 2, "frequency_cm-1": 22, "speed_km_per_s": 2.9, "lifetime_ps": 210, "percent_of_heat": 1.3}, {"branch": 1, "at": "q = (0, 1/15, 1/7)", "equivalent_wavevectors": 4, "frequency_cm-1": 27, "speed_km_per_s": 3.2, "lifetime_ps": 80, "percent_of_heat": 1.1}, {"branch": 2, "at": "q = (1/9, 1/15, 0)", "equivalent_wavevectors": 4, "frequency_cm-1": 33, "speed_km_per_s": 3.6, "lifetime_ps": 64, "percent_of_heat": 1.1}], "heat_capacity_weighted_anharmonic_linewidth_percent_of_frequency": 0.7, "cubic_forces_at_classical_thermal_displacements_percent_of_harmonic": 16, "four_phonon_percent_of_heat_carrying_phonons_scattering": 3, "tunnelling_percent_of_conductivity": 1}, "measured": ["Measured on Cr2S3 (phase not stated): thermal conductivity 2.43 W/(m K)."], "structure": {"cell": {"a": 6.011, "b": 3.449, "c": 8.68, "beta": 102.9}, "sites": [["Cr", "2e", 0.1369, 0.25, 0.1595], ["Cr", "2e", 0.2728, 0.25, 0.5109], ["S", "2e", 0.5232, 0.25, 0.334], ["S", "2e", 0.7715, 0.25, 0.9963], ["S", "2e", 0.962, 0.25, 0.652]], "relaxed_in": "r²SCAN", "starting_structure": "a calculated one from the Alexandria database"}, "ground_state": {"method": "r²SCAN", "program": "dft", "energy_above_hull_meV_per_atom": 13, "magnetic_order": "antiferromagnetic"}, "notes_on_the_results": {"notes": ["The direction of the lowest principal value lies 37° from c.", "The conductivity would be 4% higher without four-phonon scattering, and 2% lower in the relaxation-time approximation.", "Our own correction for the longest sound waves, which phono3py's mesh samples poorly, gives 10% of the conductivity.", "By the fitted force constants, the lowest optical mode at Γ is 110 cm⁻¹, moving the atoms mostly along b, with 62% of its kinetic energy on Cr (33% on Cr1 and 30% on Cr2) and 38% on S (22% on S2 and 13% on S1); and the lowest mode of the waves that double the cell, at q = (0, 0, 1/2), is 50 cm⁻¹, moving the atoms mostly along a, with 52% of its kinetic energy on Cr (38% on Cr2 and 14% on Cr1) and 48% on S (21% on S1 and 20% on S3). A mode can be low because its atoms are heavy, so these shares needn't show which atom is held most loosely.", "A separate calculation of its harmonic spectrum, by frozen waves, found no imaginary mode at its own wavevectors.", "The remaining notes are on the crystal's structure and ground state.", "The crystal lies 13 meV per atom above another structure of this formula, a measured one (COD 9007441) in space group R-3.", "Against the structure on which the magnetic orders were first compared, the lowest one's relaxation strains the crystal by up to 1.2% and shifts atoms by up to 0.08 Å.", "Without a U, the gap in r²SCAN of a compound with moments on an open d shell can be several times too narrow."]}, "run_times": {"this_property": ["Drawing of randomly displaced supercells: 1 s on 4 vCPUs (Intel Xeon).", "r²SCAN single point, 74 runs (spin-polarised): from 15 s (60 atoms, 2×2×2 k-mesh) to 2.5 min (100 atoms, 2×2×2 k-mesh) on 16 vCPUs, summing to 81 min.", "PBEsol+U single point (20 atoms, 30 k-points, spin-polarised): 19 s on 4 vCPUs (Intel Xeon).", "PBEsol+U single point, 2 runs (20 atoms, spin-polarised): 11 s (128 k-points) and 11 s (120 k-points) on 16 vCPUs (Intel Xeon).", "PBEsol+U relaxation (20 atoms, 60 k-points, spin-polarised, 5 steps): 16 s on 16 vCPUs (Intel Xeon).", "PBEsol+U single point with band energies, 3 runs (20 atoms, 120 k-points, spin-polarised): from 15 s (bands at 15 k-points) to 37 s (bands at 139 k-points) on 16 vCPUs (Intel Xeon), summing to 73 s.", "PBEsol+U DFPT permittivity and Born charges with their ground state (20 atoms, 72 k-points, further k-points of its own for the field's response, spin-polarised): 5.1 min on 16 vCPUs (Intel Xeon).", "phono3py and FourPhonon, phonon Boltzmann transport with three-phonon scattering and randomly sampled four-phonon processes, after a fit of force constants to given forces (10 atoms, 945 three-phonon q-points): 5.4 min on 16 vCPUs (Intel Xeon).", "Together these used 25 vCPU-hours."]}}